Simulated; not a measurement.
{"material": "Pnma Ni₂Si(001) on I4/mmm In(001)", "family": "joints between two conductors", "design": {"substrate": "In", "film": "Ni2Si", "fit": 1}, "method": "One abrupt interface between two stoichiometric slabs in vacuum, at 0 K, with the film strained to the substrate. Indices are on the axes of each space group's standard setting. Each crystal was relaxed beforehand in r²SCAN+rVV10 in VASP. The learned potential PET-MAD ranked its faces and endings, and with D3 chose the arrangement, and but for magnetic metals and some other magnets set the film's thinning and inner displacements and each slab's far face, which DFT holds as they are. r²SCAN+rVV10 in our DFT code (PAW, 480 eV, dipole correction) relaxed up to 6 Å on each side of the interface, and the same atoms of each slab alone, for up to three pairs of endings. The values are those of the pair with the highest work of separation less the cost of its two cuts, which is the potential's less what the bare slabs gain in DFT.", "check_against_measurements": {"summary": "The works were compared with published values for 30 pairs. The 6 pairs of solid elements, whose values rest on estimated surface energies, were 0.27 J/m² off (root mean square), but the 24 of a metal on a carbide, nitride or boride, mostly measured as liquid drops and then raised by 28% (the median by which the solid metals' calculated surface energies exceed their liquids' measured surface tensions), were 1.3 J/m² too high on average, and their differences hardly beat predicting none (1.15 against 1.26 J/m²). The work functions of 41 faces, nearly all of elements, were 0.31 eV off, and 0.11 eV too low on average. Works between other compounds, and the distance, are unchecked. About a fifth of the library was added after this comparison: most of its magnets, ordered alloys and semimetals, every crystal of over 24 atoms, and those with Pr, Nd or a noble gas.", "properties": {"work of separation": {"bar": "missed, with an error in a change of 1.18 J/m², against a bar of 0.45 and 1.44 for predicting no change", "least_change_taken_as_resolved": "1.45 J/m²"}, "contact potential": {"bar": "missed, with an error in a change of 0.41 eV, against a bar of 0.30 and 0.82 for predicting no change", "least_change_taken_as_resolved": "0.45 eV"}}}, "warnings": ["Nothing tests how far the two crystals would react in time, or whether this interface could be grown. Other faces, endings or oxygen contents can give very different values."], "caution": "Some of these results are doubtful; see the notes after them.", "substrate": {"formula": "In", "space_group": "I4/mmm", "face": "(001)", "cells_in_the_ending": 1, "outer_planes_before_relaxing": "In, In at 2.4 Å", "bare_work_function_eV": 4.09}, "film": {"formula": "Ni2Si", "space_group": "Pnma", "face": "(001)", "cells_in_the_ending": 1, "outer_planes_before_relaxing": "Ni, Si at 0.6 Å, Ni at 1.0 Å, Ni at 1.9 Å", "on_the_relaxed_bare_face": "each element's outermost atom lies at a depth of 0.0 Å for Ni and 0.4 Å for Si", "note": "The lattice lengths are the unstrained crystal's, and the bare levels the strained film's.", "bare_work_function_eV": 4.74}, "fit": "6 cells of Ni₂Si(001) on 10 of In(001), with [010] along [120], in 109.4 Å² and 194 atoms; the film is strained by +0.3% and +0.0% in the plane and +0.1% along its normal", "values": {"work_of_separation_J_per_m2": 2.4, "shortest_distance_across_A": 2.55, "contact_potential_eV": 0.65}, "standard_errors": {}, "definitions": {"work_of_separation_J_per_m2": "The energy to part the interface into two relaxed slabs, with the film still strained.", "shortest_distance_across_A": "The shortest distance between an atom of the substrate and one of the film.", "contact_potential_eV": "The film's work function less the substrate's, on the bare faces that join."}, "search": ["the learned potential PET-MAD, with D3's dispersion, relaxed 48 placings of 3 pairs of endings, and has a work of separation of 2.57 J/m² for this one", "Ni₂Si ends, before relaxing and in one cell of its face, in Ni, Si at 0.6 Å, Ni at 1.0 Å, Ni at 1.9 Å"], "other_endings": ["in the same DFT with Ni₂Si ending in Ni, Si at 0.4 Å, Ni at 1.0 Å, Ni at 1.6 Å, which ranks 0.22 J/m² behind: contact potential +0.47 eV and work of separation 2.17 J/m², with a bare work function of 4.56 eV for Ni₂Si and Ni–In nearest across (its joined cell's furthest atom, of In, moved 2.03 Å; less sure, for a rearranged joined cell and a slab that may have changed form)", "in the same DFT with Ni₂Si ending in Si, Ni at 0.4 Å, Ni at 1.2 Å, Si at 1.6 Å, which ranks 0.58 J/m² behind: contact potential +0.92 eV and work of separation 1.86 J/m², with a bare work function of 5.01 eV for Ni₂Si and Si–In nearest across (its joined cell's furthest atom, of In, moved 1.60 Å; less sure, for a rearranged joined cell and a slab that may have changed form)"], "bonding": "shortest distance across 2.55 Å (Ni–In, the film's atom first); contacts within 1.17 times their covalent radii and 0.7 Å of both atoms' shortest: Ni–In 35.7 per nm² at 2.55–3.09 Å, Si–In 9.1 per nm² at 2.82–2.93 Å", "structure": {"cell_A": [[3.307, 6.614, 0.0], [-13.228, 6.614, 0.0], [0.0, 0.0, 38.4]], "symbols": "In In In In In In In In In In In In In In In In In In In In In In In In In In In In In In In In In In In In In In In In In In In In In In In In In In Ni Si Ni Ni Si Ni Ni Si Ni Ni Si Ni Ni Si Ni Ni Si Ni Ni Si Ni Ni Si Ni Ni Si Ni Ni Si Ni Ni Si Ni Ni Si Ni Ni Si Ni Ni Si Ni Ni Si Ni Ni Si Ni Ni Si Ni Ni Si Ni Ni Si Ni Ni Si Ni Ni Si Ni Ni Si Ni Ni Si Ni Ni Si Ni Ni Si Ni Ni Si Ni Ni Si Ni Ni Si Ni Ni Si Ni Ni Si Ni Ni Si Ni Ni Si Ni Ni Si Ni Ni Si Ni Ni Si Ni Ni Si Ni Ni Si Ni Ni Si Ni Ni Si Ni Ni Si Ni Ni Si Ni Ni Si Ni Ni Si Ni Ni Si Ni Ni Si Ni Ni Si Ni Ni Si Ni Ni Si Ni", "substrate_atoms": 50, "positions_from_the_learned_potential_A": [[-9.92, 6.61, 7.09], [-8.27, 8.26, 9.44], [-9.92, 6.61, 11.8], [-7.72, 8.39, 14.51], [-9.27, 6.61, 17.16], [-9.92, 9.92, 7.09], [-8.27, 11.57, 9.44], [-9.92, 9.92, 11.8], [-8.33, 11.37, 13.88], [-10.41, 9.38, 16.25], [-3.31, 9.92, 7.09], [-4.96, 4.96, 9.44], [-6.61, 3.31, 11.8], [-4.99, 4.97, 13.95], [-7.14, 3.83, 16.38], [-6.61, 6.61, 7.09], [-4.96, 8.26, 9.44], [-6.61, 6.61, 11.8], [-4.63, 8.53, 14.14], [-5.73, 6.67, 16.37], [-6.61, 9.92, 7.09], [-8.27, 4.96, 9.44], [-6.61, 9.92, 11.8], [-8.62, 5.47, 14.37], [-7.54, 10.03, 17.14], [-3.31, 3.31, 7.09], [-1.65, 4.96, 9.44], [-3.31, 3.31, 11.8], [-1.6, 4.85, 16.17], [-4.06, 2.96, 15.98], [-3.31, 6.61, 7.09], [-1.65, 8.26, 9.44], [-3.31, 6.61, 11.8], [-1.65, 7.17, 14.37], [-3.13, 7.71, 17.2], [-9.92, 13.23, 7.09], [-11.57, 8.26, 9.44], [-13.23, 6.61, 11.8], [-11.56, 8.28, 13.86], [-12.33, 6.2, 16.21], [0.0, 3.31, 7.09], [1.65, 4.96, 9.44], [0.0, 3.31, 11.8], [1.27, 5.04, 14.22], [-0.52, 2.18, 17.15], [0.0, 6.61, 7.09], [-1.65, 1.65, 9.44], [0.0, 6.61, 11.8], [-1.64, 1.8, 14.2], [1.21, 5.69, 17.18], [-0.39, 2.22, 31.31], [-9.43, 8.8, 30.83], [-11.51, 9.84, 30.46], [-10.91, 7.48, 29.66], [0.32, 1.86, 29.24], [-8.8, 8.48, 28.54], [-10.99, 9.58, 28.0], [-10.71, 7.38, 27.36], [0.16, 1.95, 26.97], [-9.32, 8.74, 26.13], [1.56, 3.32, 25.76], [-11.41, 7.73, 25.1], [-0.39, 2.22, 24.5], [-9.47, 8.83, 23.84], [-11.52, 9.86, 23.5], [-10.85, 7.46, 22.64], [0.31, 1.88, 22.3], [-8.77, 8.48, 21.57], [-10.97, 9.58, 21.1], [-10.73, 7.4, 20.34], [0.15, 1.96, 19.99], [-9.31, 8.76, 19.07], [-11.56, 9.88, 18.89], [-11.46, 7.76, 18.12], [-4.8, 4.42, 31.31], [-0.61, 4.39, 30.83], [-2.69, 5.43, 30.46], [-2.09, 3.07, 29.66], [-4.09, 4.06, 29.24], [0.02, 4.07, 28.54], [-2.17, 5.17, 28.0], [-1.89, 2.97, 27.36], [-4.25, 4.15, 26.97], [-0.5, 4.33, 26.13], [-2.85, 5.52, 25.76], [-2.59, 3.32, 25.1], [-4.8, 4.42, 24.5], [-0.65, 4.42, 23.84], [-2.71, 5.45, 23.49], [-2.04, 3.05, 22.63], [-4.1, 4.08, 22.26], [0.05, 4.07, 21.57], [-2.15, 5.18, 21.08], [-1.9, 2.98, 20.33], [-4.27, 4.15, 19.94], [-0.45, 4.31, 19.07], [-2.78, 5.45, 18.87], [-2.61, 3.35, 18.11], [-9.21, 6.63, 31.31], [-5.02, 6.6, 30.83], [-7.1, 7.64, 30.46], [-6.5, 5.27, 29.66], [-8.49, 6.27, 29.24], [-4.39, 6.28, 28.54], [-6.58, 7.38, 28.0], [-6.3, 5.17, 27.36], [-8.66, 6.35, 26.97], [-4.91, 6.54, 26.13], [-7.26, 7.73, 25.76], [-7.0, 5.52, 25.1], [-9.2, 6.63, 24.5], [-5.06, 6.63, 23.84], [-7.11, 7.65, 23.49], [-6.45, 5.25, 22.64], [-8.51, 6.29, 22.29], [-4.36, 6.27, 21.57], [-6.55, 7.37, 21.08], [-6.26, 5.16, 20.36], [-8.7, 6.38, 19.99], [-4.88, 6.55, 19.07], [-7.17, 7.71, 18.89], [-7.06, 5.58, 18.24], [1.26, 5.52, 31.31], [-7.78, 12.11, 30.83], [-9.85, 13.15, 30.46], [-9.25, 10.78, 29.66], [1.98, 5.17, 29.24], [-7.14, 11.79, 28.54], [-9.34, 12.89, 28.0], [-9.06, 10.68, 27.36], [1.81, 5.25, 26.97], [-7.67, 12.05, 26.13], [3.21, 6.63, 25.76], [-9.75, 11.04, 25.1], [1.27, 5.52, 24.5], [-7.82, 12.14, 23.84], [-9.87, 13.16, 23.51], [-9.2, 10.76, 22.63], [1.96, 5.18, 22.29], [-7.11, 11.78, 21.57], [-9.31, 12.88, 21.14], [-9.08, 10.7, 20.34], [1.8, 5.25, 19.99], [-7.65, 12.05, 19.08], [-9.88, 13.18, 18.97], [-9.8, 11.09, 18.1], [-3.15, 7.73, 31.31], [1.04, 7.7, 30.83], [-1.03, 8.74, 30.46], [-0.44, 6.37, 29.66], [-2.43, 7.37, 29.24], [1.68, 7.38, 28.54], [-0.52, 8.48, 28.0], [-0.24, 6.27, 27.36], [-2.6, 7.46, 26.97], [1.15, 7.64, 26.13], [-1.2, 8.83, 25.76], [-0.93, 6.63, 25.1], [-3.14, 7.73, 24.5], [1.0, 7.73, 23.84], [-1.05, 8.76, 23.49], [-0.38, 6.35, 22.64], [-2.44, 7.39, 22.28], [1.71, 7.37, 21.58], [-0.49, 8.47, 21.08], [-0.24, 6.27, 20.36], [-2.6, 7.48, 19.97], [1.18, 7.64, 19.09], [-4.36, 2.18, 18.83], [-0.98, 6.63, 18.18], [-7.56, 9.93, 31.31], [-3.37, 9.91, 30.83], [-5.44, 10.94, 30.46], [-4.84, 8.58, 29.66], [-6.84, 9.58, 29.24], [-2.73, 9.59, 28.54], [-4.93, 10.69, 28.0], [-4.65, 8.48, 27.36], [-7.01, 9.66, 26.97], [-3.26, 9.84, 26.13], [-5.61, 11.03, 25.76], [-5.34, 8.83, 25.1], [-7.55, 9.93, 24.5], [-3.41, 9.93, 23.84], [-5.46, 10.96, 23.5], [-4.79, 8.56, 22.63], [-6.85, 9.59, 22.29], [-2.7, 9.58, 21.57], [-4.9, 10.68, 21.1], [-4.64, 8.49, 20.33], [-7.03, 9.68, 19.99], [-3.23, 9.84, 19.07], [-5.49, 10.96, 18.91], [-5.39, 8.85, 18.09]], "relaxed_positions_A": [[-9.92, 6.61, 7.09], [-8.27, 8.26, 9.44], [-9.92, 6.61, 11.8], [-7.72, 8.37, 14.57], [-9.28, 6.62, 17.19], [-9.92, 9.92, 7.09], [-8.27, 11.57, 9.44], [-9.92, 9.92, 11.8], [-8.32, 11.41, 13.91], [-10.39, 9.4, 16.3], [-3.31, 9.92, 7.09], [-4.96, 4.96, 9.44], [-6.61, 3.31, 11.8], [-5.0, 4.98, 13.98], [-7.12, 3.85, 16.44], [-6.61, 6.61, 7.09], [-4.96, 8.26, 9.44], [-6.61, 6.61, 11.8], [-4.62, 8.55, 14.19], [-5.76, 6.7, 16.41], [-6.61, 9.92, 7.09], [-8.27, 4.96, 9.44], [-6.61, 9.92, 11.8], [-8.64, 5.41, 14.38], [-7.53, 10.05, 17.18], [-3.31, 3.31, 7.09], [-1.65, 4.96, 9.44], [-3.31, 3.31, 11.8], [-1.59, 4.89, 16.21], [-4.02, 2.96, 16.01], [-3.31, 6.61, 7.09], [-1.65, 8.26, 9.44], [-3.31, 6.61, 11.8], [-1.64, 7.21, 14.37], [-3.13, 7.72, 17.25], [-9.92, 13.23, 7.09], [-11.57, 8.26, 9.44], [-13.23, 6.61, 11.8], [-11.58, 8.35, 13.9], [-12.36, 6.2, 16.26], [0.0, 3.31, 7.09], [1.65, 4.96, 9.44], [0.0, 3.31, 11.8], [1.19, 5.05, 14.3], [-0.54, 2.17, 17.19], [0.0, 6.61, 7.09], [-1.65, 1.65, 9.44], [0.0, 6.61, 11.8], [-1.66, 1.81, 14.21], [1.2, 5.73, 17.24], [-0.42, 2.24, 31.38], [-9.46, 8.82, 30.9], [-11.53, 9.86, 30.53], [-10.94, 7.5, 29.73], [0.29, 1.88, 29.31], [-8.82, 8.5, 28.61], [-11.02, 9.6, 28.07], [-10.74, 7.4, 27.42], [0.13, 1.97, 27.04], [-9.35, 8.76, 26.2], [1.53, 3.34, 25.83], [-11.44, 7.75, 25.17], [-0.41, 2.24, 24.57], [-9.5, 8.85, 23.91], [-11.54, 9.87, 23.57], [-10.85, 7.46, 22.69], [0.34, 1.87, 22.35], [-8.75, 8.48, 21.66], [-10.95, 9.58, 21.13], [-10.7, 7.39, 20.4], [0.16, 1.97, 20.05], [-9.33, 8.77, 19.13], [-11.6, 9.9, 18.92], [-11.46, 7.76, 18.18], [-4.83, 4.44, 31.38], [-0.64, 4.42, 30.9], [-2.72, 5.45, 30.53], [-2.12, 3.09, 29.73], [-4.11, 4.09, 29.31], [-0.01, 4.09, 28.61], [-2.2, 5.19, 28.07], [-1.92, 2.99, 27.42], [-4.28, 4.17, 27.04], [-0.53, 4.35, 26.2], [-2.88, 5.54, 25.83], [-2.62, 3.34, 25.17], [-4.82, 4.44, 24.57], [-0.68, 4.44, 23.91], [-2.72, 5.46, 23.56], [-2.03, 3.05, 22.69], [-4.06, 4.07, 22.33], [0.06, 4.07, 21.67], [-2.13, 5.17, 21.11], [-1.87, 2.98, 20.41], [-4.25, 4.15, 20.02], [-0.48, 4.33, 19.13], [-2.82, 5.47, 18.91], [-2.61, 3.37, 18.17], [-9.24, 6.65, 31.38], [-5.05, 6.62, 30.9], [-7.13, 7.66, 30.53], [-6.53, 5.29, 29.73], [-8.52, 6.29, 29.31], [-4.41, 6.3, 28.61], [-6.61, 7.4, 28.07], [-6.33, 5.19, 27.42], [-8.69, 6.38, 27.04], [-4.94, 6.56, 26.2], [-7.29, 7.75, 25.83], [-7.03, 5.55, 25.17], [-9.23, 6.65, 24.57], [-5.09, 6.65, 23.91], [-7.13, 7.67, 23.56], [-6.44, 5.26, 22.7], [-8.48, 6.28, 22.34], [-4.34, 6.27, 21.66], [-6.54, 7.37, 21.11], [-6.23, 5.15, 20.43], [-8.69, 6.38, 20.06], [-4.89, 6.57, 19.14], [-7.2, 7.73, 18.94], [-7.06, 5.59, 18.31], [1.23, 5.55, 31.38], [-7.81, 12.13, 30.9], [-9.88, 13.17, 30.53], [-9.28, 10.8, 29.73], [1.95, 5.19, 29.31], [-7.17, 11.81, 28.61], [-9.37, 12.91, 28.07], [-9.09, 10.7, 27.42], [1.78, 5.27, 27.04], [-7.7, 12.07, 26.2], [3.18, 6.65, 25.83], [-9.78, 11.06, 25.17], [1.24, 5.54, 24.57], [-7.84, 12.16, 23.91], [-9.89, 13.18, 23.57], [-9.2, 10.77, 22.69], [1.99, 5.17, 22.35], [-7.09, 11.78, 21.67], [-9.28, 12.88, 21.17], [-9.04, 10.69, 20.41], [1.82, 5.25, 20.05], [-7.66, 12.07, 19.15], [-9.92, 13.2, 19.02], [-9.79, 11.09, 18.19], [-3.18, 7.75, 31.38], [1.01, 7.72, 30.9], [-1.06, 8.76, 30.53], [-0.46, 6.39, 29.73], [-2.46, 7.39, 29.31], [1.65, 7.4, 28.61], [-0.55, 8.5, 28.07], [-0.27, 6.29, 27.42], [-2.63, 7.48, 27.04], [1.12, 7.66, 26.2], [-1.23, 8.85, 25.83], [-0.96, 6.65, 25.17], [-3.17, 7.75, 24.57], [0.97, 7.75, 23.91], [-1.07, 8.77, 23.56], [-0.38, 6.36, 22.7], [-2.42, 7.38, 22.33], [1.73, 7.37, 21.67], [-0.48, 8.47, 21.11], [-0.2, 6.26, 20.42], [-2.59, 7.48, 20.04], [1.16, 7.66, 19.17], [-4.39, 2.21, 18.87], [-0.98, 6.64, 18.26], [-7.59, 9.95, 31.38], [-3.4, 9.93, 30.9], [-5.47, 10.96, 30.53], [-4.87, 8.6, 29.73], [-6.87, 9.6, 29.31], [-2.76, 9.61, 28.61], [-4.96, 10.71, 28.07], [-4.68, 8.5, 27.42], [-7.04, 9.68, 27.04], [-3.29, 9.86, 26.2], [-5.64, 11.06, 25.83], [-5.37, 8.85, 25.17], [-7.58, 9.95, 24.57], [-3.43, 9.95, 23.91], [-5.48, 10.97, 23.57], [-4.78, 8.56, 22.69], [-6.82, 9.58, 22.34], [-2.68, 9.58, 21.67], [-4.88, 10.68, 21.14], [-4.62, 8.48, 20.4], [-7.01, 9.68, 20.05], [-3.24, 9.86, 19.15], [-5.51, 10.98, 18.96], [-5.37, 8.86, 18.16]], "largest_force_eV_per_A": 0.014}, "notes_on_the_results": {"warnings": ["The joined cell has rearranged, moving an atom of In in In by 2.1 Å, and another search could end elsewhere.", "The calculated cell of In differs in shape from its measured one by over 5%, so the fit and the strains may not be the real crystal's.", "In the joined cell, through much of the slab of In, some distances between neighbours have changed by about 0.6 Å beyond any strain, so it may no longer have the structure that is named."]}, "run_times": ["structure search with the learned potential PET-MAD and D3 (194 atoms): 322 s on 16 vCPUs (AMD EPYC).", "r²SCAN+rVV10 relaxation of a slab in our DFT code, 7 runs (50 to 194 atoms): 31 to 918 s each on 16 vCPUs (AMD EPYC, Intel Xeon).", "r²SCAN+rVV10 single point of a slab in our DFT code, 7 runs (50 to 194 atoms): 56 to 614 s each on 16 vCPUs (Intel Xeon)."]}